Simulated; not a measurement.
{"formula": "BaCaAgZn", "space_group": "F-43m", "property": "Bader charges", "method": {"name": "r²SCAN, with Bader's analysis of the density", "program": "our DFT code", "known_error": "In our tests on over 100 crystals, our DFT code's and VASP's mean charges of an element differed by 0.01 e in the median, and by about 0.3 e at most, in perchlorates, where our DFT code's match a calculation with all the electrons."}, "notes": ["A Bader charge is not an oxidation state: in a salt it's usually smaller, and in an alloy it also counts how the atoms share the space.", "Our own script averages the atoms' charges, and gives any maximum of the density on a bond between two like atoms of a non-metal or metalloid to those atoms.", "Electrons between the atoms, as in an electride, count as an atom's unless the density has a maximum there."], "structure": {"cell": {"a": 7.797}, "sites": [["Ba", "4a", 0, 0, 0], ["Ca", "4b", 0.5, 0.5, 0.5], ["Ag", "4c", 0.25, 0.25, 0.25], ["Zn", "4d", 0.75, 0.75, 0.75]], "relaxed_in": "r²SCAN", "starting_structure": "a calculated one from the Alexandria database"}, "values": {"mean_charges_e": {"Ba": 1.04, "Ca": 1.3, "Ag": -1.28, "Zn": -1.06}, "mean_basin_volumes_Å3": {"Ba": 28.7, "Ca": 17.5, "Ag": 37.6, "Zn": 34.8}}, "ground_state": {"method": "r²SCAN", "program": "our DFT code", "energy_above_hull_meV_per_atom": 101, "magnetic_order": "none"}, "run_times": {"this_property": ["Our DFT code, r²SCAN single point with Bader charges (4 atoms, 12×12×12 k-mesh): 24 s on 4 vCPUs (Intel Xeon)."]}}